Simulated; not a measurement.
{"series": "Responses to fields and strains: AlN with 12 Sc on cation sites, in a cell of 48 formula units, stress-free", "what_changes": "the dopants' arrangement", "about": "These values are gathered from the members' own records, and the series may have further members that aren't given here. A pair of members is compared in the methods that have both. The methods disagree on it if two put it in opposite orders, each by more than any stated margin, and it's otherwise too close to tell if one is within that margin. Signs are counted likewise. A percentage is null where the mean size is within the margin. Agreement between methods doesn't show that they're right.", "quantities": [{"quantity": "the wurtzite phase's static permittivity along c", "methods_and_checks": ["DFT, for one domain at 0 K, from structures that the learned potential PET-MAD proposed. Each functional has its own relaxations. Against measurements, the static permittivity of stress-free cells in r²SCAN+rVV10 had errors of −35 to +15% (9 values) in AlN and its alloys."], "members": [{"member": "in quasi-random arrangement 1", "r²SCAN+rVV10": 11.97, "r²SCAN": 11.98, "PBEsol": 12.8, "LDA": 12.58, "HSE06": 11.86}, {"member": "in quasi-random arrangement 2", "r²SCAN+rVV10": 11.78, "r²SCAN": 11.79, "PBEsol": 12.6, "LDA": 12.37, "HSE06": 11.67}, {"member": "in quasi-random arrangement 3", "r²SCAN+rVV10": 11.71, "r²SCAN": 11.71, "PBEsol": 12.54, "LDA": 12.32, "HSE06": 11.61}, {"member": "in quasi-random arrangement 4", "r²SCAN+rVV10": 11.86, "r²SCAN": 11.86, "PBEsol": 12.66, "LDA": 12.44, "HSE06": 11.75}, {"member": "filling adjacent basal planes in turn", "r²SCAN+rVV10": 10.3, "r²SCAN": 10.34, "PBEsol": 11.18, "LDA": 10.94, "HSE06": 10.17}, {"member": "confined to every second basal plane", "r²SCAN+rVV10": 10.96, "r²SCAN": 10.99, "PBEsol": 11.81, "LDA": 11.57, "HSE06": 10.86}, {"member": "filling whole columns along c", "r²SCAN+rVV10": 11.77, "r²SCAN": 11.8, "PBEsol": 12.54, "LDA": 12.29, "HSE06": 11.67}], "agreement": {"margin": 0.05, "all methods": {"on_each_member's_sign": {"agree": 7, "disagree": 0}, "on_each_pair's_order": {"agree": 18, "disagree": 0, "too_close_to_tell": 3}}, "r²SCAN against r²SCAN+rVV10": {"on_each_member's_sign": {"agree": 7, "disagree": 0}, "on_each_pair's_order": {"agree": 20, "disagree": 0, "too_close_to_tell": 1}, "mean_difference": 0.0171, "mean_absolute_difference_as_percent_of_the_mean_size": 0.1, "mean_absolute_difference_in_changes_between_members_as_percent_of_their_mean_size": 2.9}, "PBEsol against r²SCAN+rVV10": {"on_each_member's_sign": {"agree": 7, "disagree": 0}, "on_each_pair's_order": {"agree": 19, "disagree": 0, "too_close_to_tell": 2}, "mean_difference": 0.826, "mean_absolute_difference_as_percent_of_the_mean_size": 7.2, "mean_absolute_difference_in_changes_between_members_as_percent_of_their_mean_size": 6.4}, "LDA against r²SCAN+rVV10": {"on_each_member's_sign": {"agree": 7, "disagree": 0}, "on_each_pair's_order": {"agree": 18, "disagree": 0, "too_close_to_tell": 3}, "mean_difference": 0.594, "mean_absolute_difference_as_percent_of_the_mean_size": 5.2, "mean_absolute_difference_in_changes_between_members_as_percent_of_their_mean_size": 6.4}, "HSE06 against r²SCAN+rVV10": {"on_each_member's_sign": {"agree": 7, "disagree": 0}, "on_each_pair's_order": {"agree": 20, "disagree": 0, "too_close_to_tell": 1}, "mean_difference": -0.109, "mean_absolute_difference_as_percent_of_the_mean_size": 0.9, "mean_absolute_difference_in_changes_between_members_as_percent_of_their_mean_size": 1.7}}}, {"quantity": "the wurtzite phase's e33, in C/m²", "methods_and_checks": ["DFT, for one domain at 0 K, from structures that the learned potential PET-MAD proposed. Each functional has its own relaxations. Against measurements, the constants e of stress-free cells in r²SCAN+rVV10 had errors of −13 to +24% (14 values) in AlN and its alloys."], "members": [{"member": "in quasi-random arrangement 1", "r²SCAN+rVV10": 2.25, "r²SCAN": 2.17, "PBEsol": 2.36, "LDA": 2.49, "HSE06": 2.27}, {"member": "in quasi-random arrangement 2", "r²SCAN+rVV10": 2.23, "r²SCAN": 2.15, "PBEsol": 2.34, "LDA": 2.46, "HSE06": 2.24}, {"member": "in quasi-random arrangement 3", "r²SCAN+rVV10": 2.23, "r²SCAN": 2.15, "PBEsol": 2.34, "LDA": 2.47, "HSE06": 2.25}, {"member": "in quasi-random arrangement 4", "r²SCAN+rVV10": 2.26, "r²SCAN": 2.17, "PBEsol": 2.35, "LDA": 2.48, "HSE06": 2.27}, {"member": "filling adjacent basal planes in turn", "r²SCAN+rVV10": 1.4, "r²SCAN": 1.35, "PBEsol": 1.52, "LDA": 1.59, "HSE06": 1.42}, {"member": "confined to every second basal plane", "r²SCAN+rVV10": 1.87, "r²SCAN": 1.8, "PBEsol": 1.98, "LDA": 2.07, "HSE06": 1.89}, {"member": "filling whole columns along c", "r²SCAN+rVV10": 2.21, "r²SCAN": 2.13, "PBEsol": 2.3, "LDA": 2.41, "HSE06": 2.23}], "agreement": {"margin": 0.015, "all methods": {"on_each_member's_sign": {"agree": 7, "disagree": 0}, "on_each_pair's_order": {"agree": 16, "disagree": 0, "too_close_to_tell": 5}}, "r²SCAN against r²SCAN+rVV10": {"on_each_member's_sign": {"agree": 7, "disagree": 0}, "on_each_pair's_order": {"agree": 19, "disagree": 0, "too_close_to_tell": 2}, "mean_difference": -0.0757, "mean_absolute_difference_as_percent_of_the_mean_size": 3.7, "mean_absolute_difference_in_changes_between_members_as_percent_of_their_mean_size": 4.2}, "PBEsol against r²SCAN+rVV10": {"on_each_member's_sign": {"agree": 7, "disagree": 0}, "on_each_pair's_order": {"agree": 17, "disagree": 0, "too_close_to_tell": 4}, "mean_difference": 0.106, "mean_absolute_difference_as_percent_of_the_mean_size": 5.1, "mean_absolute_difference_in_changes_between_members_as_percent_of_their_mean_size": 3.9}, "LDA against r²SCAN+rVV10": {"on_each_member's_sign": {"agree": 7, "disagree": 0}, "on_each_pair's_order": {"agree": 18, "disagree": 0, "too_close_to_tell": 3}, "mean_difference": 0.217, "mean_absolute_difference_as_percent_of_the_mean_size": 10.5, "mean_absolute_difference_in_changes_between_members_as_percent_of_their_mean_size": 7.7}, "HSE06 against r²SCAN+rVV10": {"on_each_member's_sign": {"agree": 7, "disagree": 0}, "on_each_pair's_order": {"agree": 18, "disagree": 0, "too_close_to_tell": 3}, "mean_difference": 0.0171, "mean_absolute_difference_as_percent_of_the_mean_size": 0.8, "mean_absolute_difference_in_changes_between_members_as_percent_of_their_mean_size": 1.5}}}, {"quantity": "the wurtzite phase's d33 with its plane clamped, in pm/V", "methods_and_checks": ["DFT, for one domain at 0 K, from structures that the learned potential PET-MAD proposed. Each functional has its own relaxations. Against measurements, the constants d of stress-free cells in r²SCAN+rVV10 had errors of −22 to +28% (9 values) in AlN and its alloys."], "members": [{"member": "in quasi-random arrangement 1", "r²SCAN+rVV10": 9.06, "r²SCAN": 8.66, "PBEsol": 10.55, "LDA": 10.84, "HSE06": 9.2}, {"member": "in quasi-random arrangement 2", "r²SCAN+rVV10": 9.03, "r²SCAN": 8.61, "PBEsol": 10.47, "LDA": 10.78, "HSE06": 9.15}, {"member": "in quasi-random arrangement 3", "r²SCAN+rVV10": 9.24, "r²SCAN": 8.82, "PBEsol": 10.72, "LDA": 11.02, "HSE06": 9.4}, {"member": "in quasi-random arrangement 4", "r²SCAN+rVV10": 9.27, "r²SCAN": 8.81, "PBEsol": 10.66, "LDA": 10.99, "HSE06": 9.38}, {"member": "filling adjacent basal planes in turn", "r²SCAN+rVV10": 4.5, "r²SCAN": 4.33, "PBEsol": 5.34, "LDA": 5.37, "HSE06": 4.59}, {"member": "confined to every second basal plane", "r²SCAN+rVV10": 6.88, "r²SCAN": 6.62, "PBEsol": 8.04, "LDA": 8.17, "HSE06": 7.03}, {"member": "filling whole columns along c", "r²SCAN+rVV10": 8.44, "r²SCAN": 8.12, "PBEsol": 9.72, "LDA": 9.91, "HSE06": 8.62}], "agreement": {"margin": 0.05, "all methods": {"on_each_member's_sign": {"agree": 7, "disagree": 0}, "on_each_pair's_order": {"agree": 19, "disagree": 0, "too_close_to_tell": 2}}, "r²SCAN against r²SCAN+rVV10": {"on_each_member's_sign": {"agree": 7, "disagree": 0}, "on_each_pair's_order": {"agree": 19, "disagree": 0, "too_close_to_tell": 2}, "mean_difference": -0.35, "mean_absolute_difference_as_percent_of_the_mean_size": 4.3, "mean_absolute_difference_in_changes_between_members_as_percent_of_their_mean_size": 6.6}, "PBEsol against r²SCAN+rVV10": {"on_each_member's_sign": {"agree": 7, "disagree": 0}, "on_each_pair's_order": {"agree": 19, "disagree": 0, "too_close_to_tell": 2}, "mean_difference": 1.3, "mean_absolute_difference_as_percent_of_the_mean_size": 16.1, "mean_absolute_difference_in_changes_between_members_as_percent_of_their_mean_size": 14.0}, "LDA against r²SCAN+rVV10": {"on_each_member's_sign": {"agree": 7, "disagree": 0}, "on_each_pair's_order": {"agree": 19, "disagree": 0, "too_close_to_tell": 2}, "mean_difference": 1.52, "mean_absolute_difference_as_percent_of_the_mean_size": 18.9, "mean_absolute_difference_in_changes_between_members_as_percent_of_their_mean_size": 20.3}, "HSE06 against r²SCAN+rVV10": {"on_each_member's_sign": {"agree": 7, "disagree": 0}, "on_each_pair's_order": {"agree": 19, "disagree": 0, "too_close_to_tell": 2}, "mean_difference": 0.136, "mean_absolute_difference_as_percent_of_the_mean_size": 1.7, "mean_absolute_difference_in_changes_between_members_as_percent_of_their_mean_size": 2.0}}}, {"quantity": "the wurtzite phase's thickness coupling kt², in %", "methods_and_checks": ["DFT, for one domain at 0 K, from structures that the learned potential PET-MAD proposed. Each functional has its own relaxations. Against measurements, the coupling of stress-free cells in r²SCAN+rVV10 had errors of −4 to +94% (7 values) in AlN and its alloys."], "members": [{"member": "in quasi-random arrangement 1", "r²SCAN+rVV10": 16.1, "r²SCAN": 15.0, "PBEsol": 18.0, "LDA": 19.5, "HSE06": 16.6}, {"member": "in quasi-random arrangement 2", "r²SCAN+rVV10": 16.2, "r²SCAN": 15.0, "PBEsol": 18.0, "LDA": 19.5, "HSE06": 16.5}, {"member": "in quasi-random arrangement 3", "r²SCAN+rVV10": 16.6, "r²SCAN": 15.5, "PBEsol": 18.5, "LDA": 20.0, "HSE06": 17.1}, {"member": "in quasi-random arrangement 4", "r²SCAN+rVV10": 16.6, "r²SCAN": 15.4, "PBEsol": 18.3, "LDA": 19.8, "HSE06": 17.0}, {"member": "filling adjacent basal planes in turn", "r²SCAN+rVV10": 6.5, "r²SCAN": 6.0, "PBEsol": 7.6, "LDA": 8.1, "HSE06": 6.7}, {"member": "confined to every second basal plane", "r²SCAN+rVV10": 11.7, "r²SCAN": 10.9, "PBEsol": 13.2, "LDA": 14.2, "HSE06": 12.1}, {"member": "filling whole columns along c", "r²SCAN+rVV10": 15.2, "r²SCAN": 14.2, "PBEsol": 16.7, "LDA": 18.0, "HSE06": 15.7}], "agreement": {"margin": 0.15, "all methods": {"on_each_member's_sign": {"agree": 7, "disagree": 0}, "on_each_pair's_order": {"agree": 19, "disagree": 0, "too_close_to_tell": 2}}, "r²SCAN against r²SCAN+rVV10": {"on_each_member's_sign": {"agree": 7, "disagree": 0}, "on_each_pair's_order": {"agree": 19, "disagree": 0, "too_close_to_tell": 2}, "mean_difference": -0.986, "mean_absolute_difference_as_percent_of_the_mean_size": 7.0, "mean_absolute_difference_in_changes_between_members_as_percent_of_their_mean_size": 7.3}, "PBEsol against r²SCAN+rVV10": {"on_each_member's_sign": {"agree": 7, "disagree": 0}, "on_each_pair's_order": {"agree": 19, "disagree": 0, "too_close_to_tell": 2}, "mean_difference": 1.63, "mean_absolute_difference_as_percent_of_the_mean_size": 11.5, "mean_absolute_difference_in_changes_between_members_as_percent_of_their_mean_size": 8.5}, "LDA against r²SCAN+rVV10": {"on_each_member's_sign": {"agree": 7, "disagree": 0}, "on_each_pair's_order": {"agree": 19, "disagree": 0, "too_close_to_tell": 2}, "mean_difference": 2.89, "mean_absolute_difference_as_percent_of_the_mean_size": 20.4, "mean_absolute_difference_in_changes_between_members_as_percent_of_their_mean_size": 18.7}, "HSE06 against r²SCAN+rVV10": {"on_each_member's_sign": {"agree": 7, "disagree": 0}, "on_each_pair's_order": {"agree": 19, "disagree": 0, "too_close_to_tell": 2}, "mean_difference": 0.4, "mean_absolute_difference_as_percent_of_the_mean_size": 2.8, "mean_absolute_difference_in_changes_between_members_as_percent_of_their_mean_size": 3.4}}}, {"quantity": "the wurtzite phase's C33, in GPa", "methods_and_checks": ["DFT, for one domain at 0 K, from structures that the learned potential PET-MAD proposed. Each functional has its own relaxations. Against measurements, the stiffness of stress-free cells in r²SCAN+rVV10 had errors of −16 to +14% (19 values) in AlN and its alloys."], "members": [{"member": "in quasi-random arrangement 1", "r²SCAN+rVV10": 248.0, "r²SCAN": 251.0, "PBEsol": 224.0, "LDA": 230.0, "HSE06": 246.0}, {"member": "in quasi-random arrangement 2", "r²SCAN+rVV10": 247.0, "r²SCAN": 249.0, "PBEsol": 223.0, "LDA": 228.0, "HSE06": 245.0}, {"member": "in quasi-random arrangement 3", "r²SCAN+rVV10": 242.0, "r²SCAN": 244.0, "PBEsol": 219.0, "LDA": 224.0, "HSE06": 240.0}, {"member": "in quasi-random arrangement 4", "r²SCAN+rVV10": 243.0, "r²SCAN": 246.0, "PBEsol": 221.0, "LDA": 226.0, "HSE06": 242.0}, {"member": "filling adjacent basal planes in turn", "r²SCAN+rVV10": 311.0, "r²SCAN": 311.0, "PBEsol": 284.0, "LDA": 296.0, "HSE06": 309.0}, {"member": "confined to every second basal plane", "r²SCAN+rVV10": 271.0, "r²SCAN": 272.0, "PBEsol": 246.0, "LDA": 254.0, "HSE06": 268.0}, {"member": "filling whole columns along c", "r²SCAN+rVV10": 261.0, "r²SCAN": 263.0, "PBEsol": 236.0, "LDA": 243.0, "HSE06": 258.0}], "agreement": {"margin": 1.5, "all methods": {"on_each_member's_sign": {"agree": 7, "disagree": 0}, "on_each_pair's_order": {"agree": 19, "disagree": 0, "too_close_to_tell": 2}}, "r²SCAN against r²SCAN+rVV10": {"on_each_member's_sign": {"agree": 7, "disagree": 0}, "on_each_pair's_order": {"agree": 19, "disagree": 0, "too_close_to_tell": 2}, "mean_difference": 1.86, "mean_absolute_difference_as_percent_of_the_mean_size": 0.7, "mean_absolute_difference_in_changes_between_members_as_percent_of_their_mean_size": 4.7}, "PBEsol against r²SCAN+rVV10": {"on_each_member's_sign": {"agree": 7, "disagree": 0}, "on_each_pair's_order": {"agree": 19, "disagree": 0, "too_close_to_tell": 2}, "mean_difference": -24.3, "mean_absolute_difference_as_percent_of_the_mean_size": 9.3, "mean_absolute_difference_in_changes_between_members_as_percent_of_their_mean_size": 7.2}, "LDA against r²SCAN+rVV10": {"on_each_member's_sign": {"agree": 7, "disagree": 0}, "on_each_pair's_order": {"agree": 19, "disagree": 0, "too_close_to_tell": 2}, "mean_difference": -17.4, "mean_absolute_difference_as_percent_of_the_mean_size": 6.7, "mean_absolute_difference_in_changes_between_members_as_percent_of_their_mean_size": 5.4}, "HSE06 against r²SCAN+rVV10": {"on_each_member's_sign": {"agree": 7, "disagree": 0}, "on_each_pair's_order": {"agree": 19, "disagree": 0, "too_close_to_tell": 2}, "mean_difference": -2.14, "mean_absolute_difference_as_percent_of_the_mean_size": 0.8, "mean_absolute_difference_in_changes_between_members_as_percent_of_their_mean_size": 2.9}}}]}